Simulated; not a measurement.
{"material": "amorphous Ge₄₅Sb₂₅Te₃₀", "nominal_atomic_percent": {"Ge": 45.0, "Sb": 25.0, "Te": 30.0}, "how_its_cells_were_made": "A learned potential (a NEP) cooled 6 melts of about 100 atoms (starting temperature 1200 K) at 0.7 K/ps, under 0.3 GPa, and another, PET-MAD, annealed them. VASP, in r²SCAN+rVV10 without spin, then relaxed each glass's atoms and volume at 0 K. The melts were cooled under a load, which was chosen to bring six trial glasses near their measured densities. So fast a quench leaves more disorder than a real glass has, and the composition may really crystallise or unmix.", "cell": "Number 3 of 6. One cell's values scatter about the glass's.", "atoms_in_the_cell": {"Ge": 44, "Sb": 24, "Te": 29}, "structure": {"method": "A learned potential's quench, last relaxed in r²SCAN+rVV10 by our DFT code.", "cubic_cell_side_angstrom": 14.108, "positions_angstrom": {"Ge": [[2.2, 10.1, 8.58], [6.65, 1.93, 13.49], [10.31, 3.16, 14.09], [7.53, 5.43, 12.13], [0.34, 14.01, 12.34], [3.74, 13.12, 4.18], [13.32, 9.15, 11.07], [6.33, 11.44, 11.42], [2.86, 2.81, 5.11], [6.03, 7.4, 2.77], [7.35, 7.33, 6.88], [6.42, 4.97, 6.74], [0.67, 8.27, 12.91], [12.92, 12.39, 3.48], [4.16, 9.26, 0.16], [1.94, 12.1, 12.02], [6.26, 9.37, 12.9], [7.51, 13.04, 2.38], [1.41, 4.07, 13.33], [12.06, 0.17, 11.19], [2.33, 7.51, 3.32], [2.31, 5.72, 8.04], [8.79, 0.87, 3.14], [0.88, 5.68, 10.07], [11.98, 3.8, 1.74], [13.15, 7.29, 0.38], [2.7, 2.42, 0.7], [5.13, 13.81, 2.2], [8.28, 2.4, 1.21], [4.73, 5.36, 8.6], [9.47, 8.23, 10.54], [3.57, 4.08, 3.03], [8.8, 5.19, 4.39], [7.1, 7.69, 11.31], [14.0, 4.99, 0.93], [8.28, 12.93, 11.99], [6.83, 13.41, 8.45], [9.35, 5.48, 13.84], [10.68, 7.67, 13.84], [11.12, 0.08, 3.14], [9.45, 7.76, 8.08], [5.27, 7.58, 9.59], [8.12, 1.27, 11.66], [1.97, 10.25, 13.71]], "Sb": [[10.37, 12.35, 10.31], [2.92, 10.55, 4.25], [12.47, 6.16, 5.29], [2.39, 6.32, 12.16], [7.56, 10.83, 9.06], [7.65, 1.87, 5.34], [10.93, 10.09, 12.03], [10.6, 2.45, 11.49], [5.36, 4.2, 13.0], [10.34, 12.28, 5.59], [1.29, 0.99, 8.07], [13.25, 7.44, 9.02], [9.04, 12.06, 0.36], [5.84, 13.76, 5.92], [1.28, 8.09, 7.0], [1.89, 1.61, 10.83], [4.54, 3.37, 10.4], [1.09, 11.42, 1.92], [13.9, 3.51, 11.22], [4.23, 13.12, 10.92], [12.75, 9.15, 5.31], [4.44, 0.41, 13.78], [11.2, 14.0, 0.4], [7.0, 2.16, 9.4]], "Te": [[10.95, 6.06, 2.9], [3.35, 12.36, 7.97], [0.31, 11.35, 9.97], [10.5, 5.48, 7.18], [12.86, 11.75, 13.94], [1.67, 0.58, 4.32], [3.39, 9.06, 10.67], [8.27, 7.92, 4.52], [0.96, 3.77, 6.81], [5.61, 2.19, 3.13], [5.15, 10.13, 2.5], [7.57, 4.94, 1.78], [10.97, 9.85, 7.48], [0.64, 0.67, 0.77], [5.64, 9.28, 7.53], [4.36, 2.01, 7.08], [8.36, 4.64, 9.74], [0.02, 8.68, 2.47], [13.31, 12.36, 6.1], [11.06, 10.39, 3.25], [9.22, 0.2, 7.53], [11.23, 6.36, 11.44], [12.57, 0.99, 8.7], [0.9, 5.2, 3.34], [4.63, 5.97, 4.92], [7.87, 8.84, 0.8], [3.66, 6.81, 1.0], [7.49, 11.61, 4.63], [12.32, 2.33, 3.89]]}}, "density": {"method": "The volume that VASP's r²SCAN+rVV10 gave after the learned potential's quench.", "known_error": "It was about 4% under the measured density in 32 chalcogenide glasses and films.", "g_per_cm3": 5.81}, "thermal_conductivity": {"method": "Calculated by the harmonic theory of Allen and Feldman, in r²SCAN+rVV10 without spin, by our plane-wave PAW DFT code. That relaxed the cell's atoms again at its volume, to 0.003 eV/Å, and found its force constants by perturbation theory, at 300 eV and Γ. They were interpolated to 4×4×4 wavevectors. The long-ranged forces of the Born charges are left out in this cell, where the filled and empty levels at that k-point, which may be a defect's, lie within 0.5 eV, and the levels there are smeared by 0.05 eV. A mode's diffusivity sums its couplings to the others by the heat flux, and we gave that sum's delta function a Gaussian's standard deviation of 0.36 meV, which is four spacings of the lower half of the modes. The modes have Bose–Einstein statistics, and the structure is frozen at every temperature. Anharmonicity, the long free paths of sound waves, any electrons' heat and a film's interfaces are left out.", "known_error": "It usually reads low, and it failed its check on changes. For about 35 chalcogenide glasses and films at room temperature, it gave a median of about 0.75 of the measured value, and 0.6 to 1.15 for eight in ten. Most bulk selenides read about 0.7, as did Ge₂Sb₂Te₅, the best-measured film, while one laboratory's films and two Te-rich glasses mostly read high. It followed the changes among bulk Ge–Ga–Se glasses, but among like tellurides it did worse than assuming none. Other temperatures are unchecked, and many such glasses soften or crystallise below 600 K.", "at_300_k_w_per_m_k": 0.187, "along_x_y_and_z_at_300_k_w_per_m_k": [0.2, 0.189, 0.173], "by_temperature_w_per_m_k": {"100 K": 0.172, "150 K": 0.181, "200 K": 0.185, "250 K": 0.186, "300 K": 0.187, "400 K": 0.188, "500 K": 0.189, "600 K": 0.189}}, "run_times": ["r²SCAN+rVV10 relaxation, perturbation theory and Allen–Feldman sums in our DFT code (97 atoms): 796 s on 16 vCPUs (AMD EPYC)."]}